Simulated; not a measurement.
{"formula": "Pd5PtAl6", "space_group": "Immm", "property": "Bader charges", "method": {"name": "r²SCAN, with Bader's analysis of the density", "program": "our DFT code", "known_error": "In our tests on over 100 crystals, our DFT code's and VASP's mean charges of an element differed by 0.01 e in the median, and by about 0.3 e at most, in perchlorates, where our DFT code's match a calculation with all the electrons."}, "notes": ["Sites are numbered by element in the order of the structure's list, and are given only where an element's atoms differ by 0.05 e or more.", "A Bader charge is not an oxidation state: in a salt it's usually smaller, and in an alloy it also counts how the atoms share the space.", "Our own script averages the atoms' charges, and gives any maximum of the density on a bond between two like atoms of a non-metal or metalloid to those atoms.", "Electrons between the atoms, as in an electride, count as an atom's unless the density has a maximum there.", "The values leave out spin–orbit coupling."], "structure": {"cell": {"a": 4.312, "b": 6.125, "c": 12.935}, "sites": [["Pd", "2a", 0, 0, 0], ["Pd", "4i", 0, 0, 0.3313], ["Pd", "4j", 0.5, 0, 0.1652], ["Pt", "2d", 0.5, 0, 0.5], ["Al", "4h", 0, 0.2486, 0.5], ["Al", "8l", 0, 0.2506, 0.1666]], "relaxed_in": "r²SCAN", "starting_structure": "a calculated one from the Alexandria database"}, "values": {"mean_charges_e": {"Pd": -1.73, "Pt": -2.67, "Al": 1.89}, "charges_of_unlike_sites_e": {"Pd1": -1.63, "Pd2": -1.69, "Pd3": -1.83, "Al1": 1.93, "Al2": 1.87}, "mean_basin_volumes_Å3": {"Pd": 21.4, "Pt": 26.0, "Al": 6.3}}, "ground_state": {"method": "r²SCAN", "program": "our DFT code", "energy_above_hull_meV_per_atom": 46, "magnetic_order": "none"}, "run_times": {"this_property": ["Our DFT code, r²SCAN single point with Bader charges (12 atoms, 540 k-points): 13 s on 16 vCPUs (AMD EPYC)."]}}